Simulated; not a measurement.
{"formula": "LiWMoO3(PO4)2", "space_group": "Cm", "property": "effective masses", "method": {"name": "r²SCAN+U without spin–orbit coupling or phonons, as the bare bands' conductivity masses, averaged over each edge's carriers at 300 K", "program": "The DFT code and BoltzTraP2 26.3.1"}, "notes": ["A carrier's mass is the harmonic mean over directions.", "The distance to the next band is the least at one k-point, among the states within 0.1 eV of the edge.", "Spin–orbit coupling on its heavy atoms can change the masses markedly.", "The moments are held in their order, which a real crystal may have lost at 300 K. Another order, even of nearly the same energy, can halve or double a heavy mass.", "Values are capped at 50 mₑ. A heavier mass is only rough, and the interpolation's noise can make it far too light.", "These masses can depend strongly on the U, and with the same U two codes differed by a quarter in one of our tests. Real carriers in such a crystal may hop as small polarons, which are left out.", "The remaining notes are on the crystal's structure and ground state.", "The gap in r²SCAN+U may be too narrow, but a U on Mo or W can also open a gap in a crystal that is really a metal.", "r²SCAN+U can choose the wrong magnetic order, or give one to a crystal that really has none.", "A U can give moments to a compound with one d electron that really has none, as it does the metal SrVO₃, and VO₂, whose ions really pair."], "caution": "Some of these results are doubtful; see the notes after them.", "structure": {"cell": {"a": 8.18, "b": 6.383, "c": 7.75, "beta": 102.42}, "sites": [["Li", "2a", 0, 0, 0], ["W", "2a", 0.3348, 0, 0.7672], ["Mo", "2a", 0.6448, 0, 0.208], ["P", "2a", 0.2361, 0, 0.3134], ["P", "2a", 0.7401, 0, 0.6527], ["O", "2a", 0.1539, 0, 0.845], ["O", "2a", 0.2264, 0, 0.51], ["O", "2a", 0.4158, 0, 0.2949], ["O", "2a", 0.4811, 0, 0.9752], ["O", "2a", 0.5596, 0, 0.6658], ["O", "2a", 0.7613, 0, 0.462], ["O", "2a", 0.8093, 0, 0.1097], ["O", "4b", 0.1334, 0.185, 0.2171], ["O", "4b", 0.3378, 0.3095, 0.7491]], "relaxed_in": "r²SCAN+U (U = 3 eV on W and 2.7 eV on Mo)", "starting_structure": "a calculated one from the Materials Project"}, "values": {"electron_mass_mₑ": 6.3, "electron_masses_by_direction_mₑ": {"along b": 3.0, "at 4° from [101]": 12, "along [10−1]": 18}, "electron_density_of_states_mass_mₑ": 6.5, "effective_density_of_conduction_states_at_300_K_per_cm3": 4.2e+20, "distance_to_the_next_conduction_band_of_its_spin_eV": 0.06, "hole_mass_mₑ": 3.3, "hole_masses_by_direction_mₑ": {"along b": 1.2, "at 5° from the normal to the bc plane": 16, "at 5° from c": "over 50"}, "hole_density_of_states_mass_mₑ": 4.7, "effective_density_of_valence_states_at_300_K_per_cm3": 2.6e+20, "distance_to_the_next_valence_band_of_its_spin_eV": 0.92}, "ground_state": {"method": "r²SCAN+U", "program": "dft", "energy_above_hull_meV_per_atom": 0, "magnetic_order": "antiferromagnetic"}, "notes_on_the_results": {"notes": ["Holes: 1.21 mₑ along b, 16.3 at 5° from the normal to the bc plane and 64 at 5° from c, with a harmonic mean of 3.33. Their density-of-states mass, with all bands and valleys, is 4.74 mₑ. At the edge's own wavevector, the next band of its spin lies 1.22 eV lower. Among the states within 0.1 eV of the edge, that vertical distance falls to about 0.92 eV.", "The magnetic cell is twice as large as the crystal's primitive cell. That folds the bands, so the next band can be the same one, brought from another wavevector."], "on_the_method": {"known_error": "We have no test on magnets or on bands as narrow as its electrons' and holes', whose masses depend strongly on the functional and the U, and whose real carriers often hop as small polarons."}}, "run_times": {"this_property": ["r²SCAN+U single point with band energies, 5 runs (32 atoms, 98 k-points, spin-polarised): from 30 s (bands at 31 k-points) to 6.0 min (bands at 320 k-points) on 16 vCPUs, summing to 18 min.", "BoltzTraP2, band interpolation and Boltzmann transport (32 atoms, 10 bands, 323 irreducible k-points): 6 s on 4 vCPUs (AMD EPYC).", "Together these used 4.7 vCPU-hours."]}}